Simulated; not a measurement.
{"formula": "Ba6Co25S27", "space_group": "P-1", "property": "effective masses", "method": {"name": "r²SCAN without spin–orbit coupling or phonons, as the bare bands' conductivity masses, averaged over each edge's carriers at 300 K", "program": "The DFT code and BoltzTraP2 26.3.1"}, "notes": ["A carrier's mass is the harmonic mean over directions.", "The distance to the next band is the least at one k-point, among the states within 0.1 eV of the edge.", "A density-of-states mass is that of one band with both spins which would hold as many carriers.", "The moments are held in their order, which a real crystal may have lost at 300 K. Another order, even of nearly the same energy, can halve or double a heavy mass.", "Coordinates of k are in the reciprocal axes of the conventional cell.", "The remaining notes are on the crystal's structure and ground state.", "r²SCAN's large moments can open a gap in a chalcogenide or pnictide of Fe, Co or Ni that is really a metal, as FeSe is, though a real gap may also be over twice as wide.", "r²SCAN can choose the wrong magnetic order, or give one to a crystal that really has none.", "r²SCAN puts the magnetic metals Cr, Fe and Co too low in energy beside many of their compounds, so this crystal's energy above the hull may be too high."], "caution": "Some of these results are doubtful; see the notes after them.", "structure": {"cell": {"a": 10.113, "b": 10.195, "c": 10.224, "alpha": 90.34, "beta": 90.41, "gamma": 90.46}, "sites": [["Ba", "2i", 0.1942, 0.495, 0.4968], ["Ba", "2i", 0.499, 0.5015, 0.1958], ["Ba", "2i", 0.4987, 0.8049, 0.5038], ["Co", "1a", 0, 0, 0], ["Co", "2i", 0.1231, 0.1282, 0.3701], ["Co", "2i", 0.1264, 0.1308, 0.6373], ["Co", "2i", 0.1271, 0.3569, 0.1292], ["Co", "2i", 0.1268, 0.6324, 0.1305], ["Co", "2i", 0.1392, 0.3505, 0.8635], ["Co", "2i", 0.1386, 0.6481, 0.8703], ["Co", "2i", 0.1404, 0.871, 0.3546], ["Co", "2i", 0.1409, 0.8658, 0.6481], ["Co", "2i", 0.3554, 0.8595, 0.1265], ["Co", "2i", 0.357, 0.1374, 0.8699], ["Co", "2i", 0.3623, 0.875, 0.8695], ["Co", "2i", 0.3651, 0.1242, 0.1301], ["S", "1h", 0.5, 0.5, 0.5], ["S", "2i", 0.0007, 0.9988, 0.2374], ["S", "2i", 0.0047, 0.7652, 0.0021], ["S", "2i", 0.0062, 0.5002, 0.7542], ["S", "2i", 0.0073, 0.7544, 0.4983], ["S", "2i", 0.2361, 0.0003, 0.9978], ["S", "2i", 0.2426, 0.0009, 0.5018], ["S", "2i", 0.2444, 0.4984, 0.9999], ["S", "2i", 0.2709, 0.2681, 0.2709], ["S", "2i", 0.279, 0.7187, 0.2762], ["S", "2i", 0.2824, 0.2752, 0.7169], ["S", "2i", 0.2846, 0.72, 0.7243], ["S", "2i", 0.4995, 0.7591, 0.9955], ["S", "2i", 0.4991, 0.9944, 0.2441]], "relaxed_in": "r²SCAN", "starting_structure": "a measured one from the Crystallography Open Database"}, "values": {"electron_mass_mₑ": 7.5, "electron_masses_by_direction_mₑ": {"at 14° from [11−1]": 5.2, "at 4° from [1−10]": 9.2, "at 6° from [111]": 10}, "electron_density_of_states_mass_mₑ": 4.3, "effective_density_of_conduction_states_at_300_K_per_cm3": 2.2e+20, "conduction_bottom_at": "Γ", "distance_to_the_next_conduction_band_of_its_spin_eV": 0.0, "distance_to_the_conduction_bottom_of_the_other_spin_eV": 0.04, "hole_mass_mₑ": 2.9, "hole_masses_by_direction_mₑ": {"at 19° from [01−1]": 1.8, "at 18° from [1−10]": 3.5, "at 16° from [111]": 5.9}, "hole_density_of_states_mass_mₑ": 1.6, "effective_density_of_valence_states_at_300_K_per_cm3": 4.9e+19, "valence_top_at": "zone-boundary point k = (0.5, 0, 0)", "distance_to_the_next_valence_band_of_its_spin_eV": 0.05, "distance_to_the_valence_top_of_the_other_spin_eV": 0.06}, "ground_state": {"method": "r²SCAN", "program": "dft", "energy_above_hull_meV_per_atom": 63, "magnetic_order": "ferrimagnetic"}, "notes_on_the_results": {"notes": ["HSE06 puts the valence top at Γ, so the holes' masses may differ from these.", "The gap of these bands, 0.12 eV, is well under HSE06's, 0.95, but HSE06 can overstate the gaps of such compounds, so either may be the nearer.", "The real crystal may be a metal, without these band edges.", "The remaining notes are on the crystal's structure and ground state.", "The crystal's relaxation began in space group Pm-3m with 58 atoms in the primitive cell, and didn't keep that symmetry."], "on_the_method": {"known_error": "We have no test on magnets or on bands as narrow as its electrons', whose masses depend strongly on the functional, and whose real carriers often hop as small polarons."}}, "run_times": {"this_property": ["r²SCAN single point with band energies, 10 runs (58 atoms, 36 k-points, spin-polarised): from 2.4 min (bands at 26 k-points) to 10 min (bands at 160 k-points) on 16 vCPUs, summing to 65 min.", "BoltzTraP2, band interpolation and Boltzmann transport (58 atoms, 36 bands, 504 irreducible k-points): 21 s on 4 vCPUs (AMD EPYC).", "Together these used 17 vCPU-hours."]}}